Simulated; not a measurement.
{"formula": "NaVO(PO4)", "space_group": "P2_1/c", "property": "orbital make-up of the electronic states", "method": {"name": "r²SCAN+U (U = 1 eV on V), with Löwdin's projections of the states", "program": "our DFT code", "known_error": "In our tests on eleven compounds of Cr to Ni, VASP's U, which acts on other orbitals than our DFT code's, gave the d states 1 to 9 points more of the valence edge, in one made the lowest empty state another band's, and moved the d states' centre up by up to 0.4 eV and the anion's p down by up to 0.6 in the five where those were compared, while another choice of orbitals often changes a share by 10 to 60% of itself."}, "notes": ["Our DFT code projects the states on free atoms' orbitals, made orthogonal by Löwdin's method, and our own script averages over energy, so counts and shares are approximate.", "A shell's centre is the mean energy of the middle 80% of its filled states, over all its element's atoms, and its marks are the means around their 10% and 90% points. Its count includes its share of the bonds, so a formally empty shell has one too.", "What a shell has below the lowest energy that is counted, as in the 2s bands of N, O and F, is left out, so its count can be short.", "Energies are from the valence-band top, and states are counted down to −12 eV. A shell may have gaps between its marks, so its centre is a mean and needn't be a level. Weight in a distant band can pull a mark far out, and the centre too.", "The U lowers the filled states of the shell that it acts on and raises the empty ones, so these figures depend on its size.", "The shares of the highest filled and the lowest empty state are means over any states that are degenerate with them. Those within 0.3 eV can differ, since a flatter band nearby can outweigh that state.", "The rest of the states lies in shells that aren't named, such as most elements' outer s, or in no orbital, as between the atoms. Most metals' empty p shells aren't projected on, so their neighbours' counts and shares take in part of that weight.", "The remaining notes are on the crystal's structure and ground state.", "r²SCAN+U can choose the wrong magnetic order, or give one to a crystal that really has none.", "A U can give moments to a compound with one d electron that really has none, as it does the metal SrVO₃, and VO₂, whose ions really pair."], "caution": "The crystal's structure or ground state is in some doubt; see the notes after the results.", "values": {"filled_shells": {"V 3d": {"electrons_per_atom": 2.9, "centre_eV": -3.45, "lower_mark_eV": -6.6, "upper_mark_eV": -0.1}, "P 3p": {"electrons_per_atom": 1.0, "centre_eV": -6.25, "lower_mark_eV": -7.0, "upper_mark_eV": -3.5}, "O 2p": {"electrons_per_atom": 5.0, "centre_eV": -3.86, "lower_mark_eV": -7.0, "upper_mark_eV": -1.7}}, "shares_within_0.3_eV_of_the_valence_band_top_percent": {"V 3d": 67, "O 2p": 30, "P 3p": 1, "the rest": 2}, "shares_within_0.3_eV_of_the_conduction_band_bottom_percent": {"V 3d": 78, "O 2p": 20, "P 3p": 1, "the rest": 2}, "shares_of_the_highest_filled_state_percent": {"V 3d": 61, "O 2p": 36, "P 3p": 1, "the rest": 2}, "shares_of_the_lowest_empty_state_percent": {"V 3d": 79, "O 2p": 18, "P 3p": 1, "the rest": 2}}, "structure": {"cell": {"a": 6.525, "b": 8.452, "c": 7.029, "beta": 114.88}, "sites": [["Na", "4e", 0.2447, 0.0842, 0.221], ["V", "4e", 0.2542, 0.7608, 0.477], ["P", "4e", 0.2497, 0.0672, 0.7485], ["O", "4e", 0.0623, 0.1724, 0.5914], ["O", "4e", 0.1549, 0.5376, 0.3736], ["O", "4e", 0.2482, 0.6825, 0.7495], ["O", "4e", 0.3564, 0.5361, 0.1325], ["O", "4e", 0.4278, 0.1818, 0.8987]], "relaxed_in": "r²SCAN+U (U = 1 eV on V)", "starting_structure": "a measured one from the Crystallography Open Database"}, "ground_state": {"method": "r²SCAN+U", "program": "our DFT code", "energy_above_hull_meV_per_atom": 0, "magnetic_order": "antiferromagnetic"}, "notes_on_the_results": {"notes": ["The remaining notes are on the crystal's structure and ground state.", "The electrons with a U may settle in several states, and this is the lowest that a search found in this cell."]}, "run_times": {"this_property": ["Our DFT code, r²SCAN+U single point with density of states (32 atoms, 60 k-points, 630-point k-mesh for the density of states, spin-polarised): 4.8 min on 16 vCPUs (AMD EPYC)."]}}